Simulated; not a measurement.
{"formula": "RuAg2Zn5", "space_group": "I4/mmm", "property": "relaxed structure and formation energy", "method": {"name": "r²SCAN", "program": "dft", "known_error": "On alloys and other crystals with few anions or none in our tests, it missed measured formation enthalpies by 0.05 eV per atom and volumes by 1.5% on average. Its competing phases and elements may have used any of our builds. Put on one zero, their energies agreed within 0.13 meV per atom in nine of ten, but about one magnetic run in fifty ended in another state."}, "notes": ["A learned potential took the relaxation's first steps, and DFT finished it. No distortion of lower symmetry was looked for, except any that an order of spins or orbitals brings, so the crystal may be unstable against one.", "The hull is built from a list of measured and predicted phases of these elements, in the same method. Most of those were relaxed by a learned potential and then loosely by DFT, which in a few left the potential's cell as it was.", "In our tests the cohesive energies of 22 transition metals missed by 0.4 eV per atom on average, and a compound carries its elements' errors in proportion.", "The states at the Fermi level are averaged over about 0.1 eV.", "A label such as Zn1 counts that element's sites, in the structure's order.", "The formation energy is relative to hcp Ru, fcc Ag and hcp Zn.", "Our list of phases has no other structure of this formula, so none was compared."], "structure": {"cell": {"a": 3.907, "c": 15.199}, "sites": [["Ru", "2a", 0, 0, 0], ["Ag", "4e", 0, 0, 0.2407], ["Zn", "2b", 0, 0, 0.5], ["Zn", "8g", 0, 0.5, 0.1172]], "relaxed_in": "r²SCAN", "before_relaxation": {"source": "a calculated one from the Alexandria database", "space_group": "I4/mmm", "cell": {"a": 3.945, "c": 15.488}, "sites": [["Ru", "2a", 0, 0, 0], ["Ag", "4e", 0, 0, 0.2415], ["Zn", "2b", 0, 0, 0.5], ["Zn", "8g", 0, 0.5, 0.1174]]}}, "values": {"formation_energy_eV_per_atom": -0.092, "energy_above_hull_meV_per_atom": 32, "cohesive_energy_eV_per_atom": 2.52, "band_gap_eV": 0.0, "states_at_fermi_level_per_eV_per_atom": 0.33, "unenhanced_sommerfeld_coefficient_mJ_per_K2_per_mol_of_atoms": 0.79, "density_g_per_cm3": 9.21, "volume_Å3_per_atom": 14.5, "magnetic_order": "none", "dimensions_of_bonding": 3, "is_polar": false, "nearest_neighbours_Å": {"Ru–Zn": 2.64, "Zn–Zn": 2.64, "Ag–Zn": 2.71}, "neighbours": {"Ru": "12 Zn (8 at 2.64 and 4 at 2.76 Å) [cuboctahedron]", "Ag": "8 Zn (4 at 2.71 and 4 at 2.91 Å) and 4 Ag at 2.78 Å [cuboctahedron]", "Zn1": "8 Zn at 2.64 Å and 4 Ru at 2.76 Å [cuboctahedron]", "Zn2": "2 Ru at 2.64 Å, 6 Zn (2 at 2.64 and 4 at 2.76 Å) and 4 Ag (2 at 2.71 and 2 at 2.91 Å) [cuboctahedron]"}, "shortest_distances_of_other_pairs_Å": {"Ru–Ag": 3.66, "Ru–Ru": 3.91}, "lowest_mixture_of_other_formulas": [{"formula": "RuZn6", "space_group": "Fm-3m", "share_of_atoms": 0.583, "formation_energy_eV_per_atom": -0.162, "structure_is_from": "OQMD"}, {"formula": "Ag", "share_of_atoms": 0.25}, {"formula": "RuZn3", "space_group": "I4/mmm", "share_of_atoms": 0.167, "formation_energy_eV_per_atom": -0.175, "structure_is_from": "the Materials Project"}], "energy_above_that_mixture_meV_per_atom": 32}, "notes_on_the_results": {"notes": ["No lower state came from starting with parallel or opposed spins."]}, "run_times": {"relaxation_and_ground_state": ["The learned potential PET-MAD, first guess at the structure, which DFT may not use (8 atoms): 11 s on 4 vCPUs (AMD EPYC).", "r²SCAN single point, 9 runs: from 7 s (8 atoms, 400 k-points, light settings) to 24 s (16 atoms, 196 k-points, spin-polarised, light settings) on 4 vCPUs (AMD EPYC), summing to 1.8 min.", "r²SCAN single point, 2 runs (16 atoms, spin-polarised, light settings): 17 s (200 k-points) and 21 s (288 k-points) on 16 vCPUs (AMD EPYC).", "r²SCAN relaxation (8 atoms, 400 k-points, 5 steps): 14 s on 4 vCPUs (AMD EPYC).", "r²SCAN single point with band energies (8 atoms, 400 k-points, bands at 172 k-points): 15 s on 4 vCPUs (AMD EPYC).", "Together these used 20 vCPU-minutes."]}}